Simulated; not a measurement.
{"step": "CCCHCCHCC* → CCHCCHCC* + C*", "face": "Ru(10-15)", "about": "Part of a network of reactions for the thermal atomic layer deposition of Ru on itself. The slab was cut from the crystal at rev-vdW-DF2's lattice (a = 2.711, c = 4.276 Å), and is 7.2 Å thick, with its lowest 50% of atoms held. It has narrow (0001) terraces, between steps of both close-packed sorts. In rev-vdW-DF2's tests of this slab with Cl, CO and an adatom, a finer k-mesh than the energies' moved an energy of adsorption by up to 0.01 eV (0.6%), a wider cell (where the site was the same) by 0.01 eV (0.6%), and more held layers by 0.13 eV (7.0%), where the percentages are of those energies' mean size.", "method": "Plane-wave PAW DFT in our DFT code. rev-vdW-DF2 made the structures and vibrations, from starts that learned potentials proposed, and r²SCAN+rVV10, optB88-vdW and RPBE are single points on those structures. optB88-vdW is close kin to rev-vdW-DF2, so their agreement shows little, and RPBE has no dispersion, so it binds large fragments too weakly. A star marks what is adsorbed. Each fragment is alone in its cell on a clean face, where a film that grows is crowded and rough. Energies are electronic, with no zero-point energy unless they say so. The slab is Ru80, with its lowest 40 atoms held, in a cell of 1.35 nm² by 22.5 Å, with a dipole correction. Its k-mesh is 2×2 shifted for structures and 3×3 for energies, which are extrapolated from a Gaussian smearing of 0.2 eV. Each energy had a search for lower electronic states. rev-vdW-DF2's also tested for a magnet, and the other methods have spin only where it found one. Wavenumbers are with the slab held still, so by the reduced mass the stretch of a bond to one of its atoms is too low, by up to about half where that atom is much the lighter. Reactants and products are each at their lowest found, and apart, from runs that aren't among those timed here. Atoms count as bonded within 1.22 times the sum of their covalent radii plus 0.1 Å, and hollows of different stacking aren't told apart.", "search": "The learned potential PET-MAD began 18 scans and 40 guesses with the bonds half made, and refined the lowest, which it also tried at 24 other places. Another learned potential climbed from 32 copies of the lowest tops. DFT tried 3 of the lowest paths, and a lower one may exist. Moves between sites and conformers are taken to be faster than the step. One calculator jumped between all these structures, which is the likely cause of any warning on its trajectory's energy.", "known_errors": ["Against 15 barriers of small molecules on Ru, Rh, Ir and NiAl, derived from measurements (three are those of functionals that match molecular beams, one of them RPBE), the mean absolute error was 0.41 eV (46% of the mean size) in rev-vdW-DF2, 0.50 (55%) in r²SCAN+rVV10, 0.35 (39%) in optB88-vdW and 0.16 (18%) in RPBE. On average rev-vdW-DF2 put the 7 from the gas 0.56 eV (77%) too low, the 5 splittings on the surface 0.29 eV (31%) too low and the 3 recombinations 0.28 eV (22%) too high. In rev-vdW-DF2, 29 differences between them of over 0.2 eV (0.87 on average) were 58% off, and 86% had the right sign. So rev-vdW-DF2 missed our pass mark (0.2 eV and 25%, with differences under 50% off and 85% right in sign). RPBE met it. Trends between faces are barely tested. No measured case had a halogen, a precursor or a large ligand, or was on Mo or a silicide.", "A random 162 steps were searched again on PET-MAD alone, about three times as hard and from another seed. In rev-vdW-DF2 its top was over 0.1 eV lower (about 14% of a typical barrier) in 24, and that much higher in 11. Only 10 of the lower ones were converged saddles that lead to the products, and those were at most 0.5 eV lower.", "As a test of the program alone, VASP made r²SCAN+rVV10 single points on the same structures for 1099 steps of smaller fragments without spin. Its barriers differed from our DFT code's by a mean 0.004 eV (0.6% of their mean size), and by at most 0.03."], "outcome": "The top is a saddle that was converged on DFT's forces, with a negative curvature along its mode. DFT relaxations from its two sides gave the structures before and after it. Those could stop at 0.05 eV/Å, so either may be a shelf and no true minimum.", "top_above_the_reactants_eV": {"rev-vdW-DF2": 1.23, "r²SCAN+rVV10": 1.2, "optB88-vdW": 1.27, "RPBE": 1.38, "range": "0.18 eV, 14% of their mean size (0.07 eV without RPBE)"}, "reaction_energy_eV": {"rev-vdW-DF2": -0.17, "r²SCAN+rVV10": -0.29, "optB88-vdW": -0.02, "RPBE": 0.01, "range": "0.30 eV, 245% of their mean size (0.27 eV without RPBE)", "signs": "too near zero to tell"}, "rates": {"about": "By transition-state theory, at kT/h over the highest in free energy of the top and the two sides, with no tunnelling, diffusion or count of equivalent paths. Where two fragments meet, a constant is per site, and is to be multiplied by both coverages. The adsorbate's atoms vibrate harmonically on a rigid slab, with imaginary modes and those under 50 cm⁻¹ raised to that, which understates the entropy of what is loosely bound.", "°C": [200, 300, 400], "forward": {"rev-vdW-DF2_zero_point_change_to_the_top_eV": -0.03, "rev-vdW-DF2_prefactor_over_the_top_at_300_°C_per_s": "4.0e+12", "log10_rate_constant_per_s": {"rev-vdW-DF2": [-0.2, 2.0, 3.6], "r²SCAN+rVV10": [0.1, 2.3, 3.8], "optB88-vdW": [-0.7, 1.6, 3.3], "RPBE": [-1.8, 0.8, 2.5], "range": [1.9, 1.5, 1.3], "range_without_RPBE": [0.8, 0.7, 0.5]}}, "backward": {"rev-vdW-DF2_zero_point_change_to_the_top_eV": 0.01, "rev-vdW-DF2_prefactor_over_the_top_at_300_°C_per_s": "3.4e+12", "log10_rate_constant_per_s": {"rev-vdW-DF2": [-2.5, 0.1, 1.9], "r²SCAN+rVV10": [-3.5, -0.7, 1.3], "optB88-vdW": [-1.4, 1.0, 2.7], "RPBE": [-2.2, 0.4, 2.2], "range": [2.1, 1.7, 1.4], "range_without_RPBE": [2.1, 1.7, 1.4]}}}, "in_rev-vdW-DF2": {"apart": {"CCCHCCHCC*": "C to 3 Ru (×2); C to 2 Ru (×2); C to 1 Ru (×2)", "C*": "C to 5 Ru", "CCHCCHCC*": "C to 4 Ru; C to 2 Ru (×2); C to 1 Ru (×2); C to 3 Ru"}, "along_the_path": {"before": {"eV_against_the_top_on_the_structures_mesh": -1.14, "parting_C8–C9_Å": 1.43, "bonded": "C to 3 Ru (×2); C to 2 Ru (×3); C to 1 Ru (×2)"}, "top": {"eV_against_the_top_on_the_structures_mesh": 0.0, "parting_C8–C9_Å": 2.18, "bonded": "C to 4 Ru; C to 2 Ru (×3); C to 1 Ru (×2); C to 3 Ru"}, "after": {"eV_against_the_top_on_the_structures_mesh": -0.08, "parting_C8–C9_Å": 2.62, "bonded": "C to 4 Ru; C to 2 Ru (×3); C to 1 Ru (×2); C to 3 Ru"}}, "at_the_top": {"bonds_to_the_slab_Å": {"C1–Ru(s)": [2.01, 2.06, 2.46, 2.52], "C2–Ru(s)": [2.07, 2.21], "C3–Ru(s)": [2.29], "C5–Ru(s)": [2.17, 2.19], "C6–Ru(s)": [2.21], "C8–Ru(s)": [1.89, 2.21], "C9–Ru(s)": [1.91, 1.92, 1.99]}, "own_bonds_Å": {"C1–C2": 1.38, "C2–C3": 1.41, "C3–H4": 1.1, "C3–C5": 1.45, "C5–C6": 1.44, "C6–H7": 1.1, "C6–C8": 1.41}, "bader_charge_e": -1.89, "bader_charges_e": {"C1": -0.41, "C2": -0.32, "C3": -0.07, "H4": 0.06, "C5": -0.22, "C6": -0.07, "H7": 0.07, "C8": -0.39, "C9": -0.55}, "work_function_eV": {"clean": 4.87, "with_it": 4.69}, "d_band_centre_of_the_bonded_atoms_when_clean_eV": -1.44, "largest_move_of_a_slab_atom_Å": 0.29, "wavenumbers_cm-1": "298i 207 246 301 338 362 374 421 438 450 471 479 513 562 608 637 779 819 1004 1075 1115 1196 1302 1329 1457 2999 3001", "structure_Å": "C1 0.00 0.00 0.24; C2 -0.23 -1.34 0.50; C3 0.29 -2.36 1.33; H4 0.51 -2.17 2.39; C5 0.36 -3.71 0.82; C6 0.98 -4.70 1.66; H7 1.27 -4.47 2.70; C8 1.41 -5.90 1.05; C9 -0.40 -6.04 -0.16; Ru(s) -0.70 0.94 -1.45; Ru(s) -0.47 -1.76 -1.51; Ru(s) 1.57 1.20 -0.11; Ru(s) 1.88 -1.54 -0.10; Ru(s) -0.10 -4.37 -1.21; Ru(s) 2.27 -4.20 -0.06; Ru(s) 2.50 -6.94 -0.07; Ru(s) 0.22 -7.25 -1.50; Ru(s) -2.27 -6.09 -0.64"}}, "run_times": ["a search for a fragment's poses with the learned potential PET-MAD (89 atoms): 627 s on 16 vCPUs (Intel Xeon).", "a search for a step's saddles with the learned potential PET-MAD (89 atoms): 1,178 s on 16 vCPUs (Intel Xeon).", "rev-vdW-DF2 search for a saddle and its ends in our DFT code, with the learned potential PET-MAD choosing the steps, 2 runs (89 atoms): 761 to 1,626 s each on 16 vCPUs (Intel Xeon).", "rev-vdW-DF2 relaxation of a slab in our DFT code (80 atoms): 45 s on 16 vCPUs (AMD EPYC).", "rev-vdW-DF2 single point on a slab in our DFT code, with a search for lower electronic states, 3 runs (80 to 89 atoms): 29 to 1,527 s each on 16 vCPUs (AMD EPYC, Intel Xeon).", "r²SCAN+rVV10 single point on a slab in our DFT code, with a search for lower electronic states, 2 runs (80 to 89 atoms): 156 to 240 s each on 16 vCPUs (AMD EPYC, Intel Xeon).", "optB88-vdW single point on a slab in our DFT code, with a search for lower electronic states, 2 runs (80 to 89 atoms): 54 to 63 s each on 16 vCPUs (AMD EPYC).", "RPBE single point on a slab in our DFT code, with a search for lower electronic states, 2 runs (80 to 89 atoms): 37 to 213 s each on 16 vCPUs (AMD EPYC, Intel Xeon).", "searches for saddles and their ends with a learned potential, and not DFT (89 atoms): 19 s on one shared H100.", "rev-vdW-DF2 force constants of an adsorbate by finite differences in our DFT code, 2 runs (89 atoms): 726 to 1,254 s each on 16 vCPUs (Intel Xeon)."]}